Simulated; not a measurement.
{"formula": "RbMgF3", "space_group": "Pm-3m", "property": "Seebeck coefficient against doping and temperature", "of": {"carriers": "electrons"}, "method": {"name": "Boltzmann equation at a constant relaxation time, on HSE06's bands with spin–orbit coupling, as our own script fitted them to its levels and r²SCAN's", "program": "The DFT code and BoltzTraP2 26.3.1", "known_error": "In our only tests with gaps over 1 eV in r²SCAN, on three oxides and TiCoSb, whose gaps reach 2.2 eV, it fell short of all 14 measured coefficients, typically by a third."}, "notes": ["BoltzTraP2 interpolated the bands from 60 k-points that symmetry leaves distinct, and misses further points near the edges by about 1 meV.", "Each mass is that of one parabolic band with as many electrons and the same conductivity or Seebeck coefficient.", "While one sign of carrier conducts, the coefficient depends on how the relaxation time changes with energy, and not on its length. The second set of values has scattering in proportion to the density of states, which in doped crystals missed measurements by more, nearly always falling short, and sometimes had the wrong sign.", "The highest power factor is sought among the dopings of 10¹⁷ to 10²¹ per cm³ that give the coefficient the carriers' own sign, and leave the Fermi level within 0.5 eV of the gap.", "Doping only moves the Fermi level in the static crystal's bands, which is crude at 10²¹ per cm³. Phonon drag and polarons are left out, and whether the crystal can be so doped or so heated isn't calculated.", "The remaining notes are on the crystal's structure and ground state.", "The gap of a halide in r²SCAN is typically 25 to 35% too narrow, by our tests."], "caution": "Some of these results are doubtful; see the notes after them.", "values": {"net_doping_per_cm3": [1e+18, 1e+19, 1e+20, 1e+21], "seebeck_coefficient_microvolt_per_K": {"300 K": [-396, -206, -65, null], "600 K": [-486, -291, -118, null], "900 K": [-539, -342, -159, null]}, "seebeck_coefficient_with_scattering_by_density_of_states_microvolt_per_K": {"300 K": [-348, -165, -43, null], "600 K": [-439, -246, -85, null], "900 K": [-491, -296, -120, null]}, "conductivity_over_relaxation_time_1e18_per_ohm_m_s": {"300 K": [0.059, 0.59, 5.8, null], "600 K": [0.058, 0.58, 5.7, null], "900 K": [0.057, 0.57, 5.6, null]}, "fermi_level_above_the_conduction_band_bottom_eV": {"300 K": [-0.05, 0.02, 0.16, null], "600 K": [-0.16, -0.04, 0.15, null], "900 K": [-0.29, -0.11, 0.12, null]}, "conductivity_mass_in_electron_masses": {"300 K": [0.47, 0.48, 0.49, null], "600 K": [0.48, 0.48, 0.49, null], "900 K": [0.49, 0.49, 0.5, null]}, "seebeck_mass_in_electron_masses": {"300 K": [0.47, 0.47, 0.47, null], "600 K": [0.47, 0.47, 0.48, null], "900 K": [0.47, 0.48, 0.48, null]}, "highest_power_factor_over_relaxation_time_1e10_W_per_m_K2_s": {"300 K": 2.9, "600 K": 8.0, "900 K": 15}, "doping_at_that_power_factor_per_cm3": {"300 K": 3e+19, "600 K": 8e+19, "900 K": 2e+20}, "seebeck_coefficient_at_that_power_factor_microvolt_per_K": {"300 K": -129, "600 K": -130, "900 K": -131}, "gap_of_these_bands_eV": 9.59}, "structure": {"cell": {"a": 4.06}, "sites": [["Rb", "1a", 0, 0, 0], ["Mg", "1b", 0.5, 0.5, 0.5], ["F", "3c", 0, 0.5, 0.5]], "relaxed_in": "r²SCAN", "starting_structure": "a calculated one from the Materials Project"}, "ground_state": {"method": "r²SCAN", "program": "dft", "energy_above_hull_meV_per_atom": 0, "magnetic_order": "none"}, "notes_on_the_results": {"notes": ["The bands are r²SCAN's, corrected by a fit to HSE06's own levels at 58 k-points. Near the edges the fit misses a point that is left out of it by about 1 meV, on average.", "The bands have a gap of 9.59 eV, against a gap of 8.31 eV in r²SCAN with spin–orbit coupling.", "Within 0.3 eV of their bottom, the conduction bands have minima at Γ (one valley).", "A null Seebeck coefficient at one doping is where the Fermi level would lie over 0.5 eV beyond the gap, which wasn't calculated."]}, "run_times": {"this_property": ["r²SCAN+SOC single point with band energies, 5 runs (5 atoms, 128 k-points): from 7 s (bands at 5 k-points) to 14 s (bands at 57 k-points) on 4 vCPUs (Intel Xeon), summing to 48 s.", "Gaussian-process model of a hybrid's correction to the bands, 3 runs: 1 to 2 s each on 4 vCPUs (AMD EPYC), summing to 4 s.", "HSE06+SOC single point with band energies, 2 runs (5 atoms, 5×5×5 k-mesh, light settings): 32 s (bands at 20 k-points) and 38 s (bands at 28 k-points) on 16 vCPUs (Intel Xeon).", "BoltzTraP2, band interpolation and Boltzmann transport (5 atoms, 9 bands, 60 irreducible k-points): 9 s on 4 vCPUs (AMD EPYC).", "BoltzTraP2, band interpolation and search for valleys (5 atoms, 9 bands, 60 irreducible k-points): 4 s on 4 vCPUs (AMD EPYC).", "Together these used 23 vCPU-minutes."]}}